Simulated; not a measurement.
{"formula": "Ge2SiAs3", "space_group": "C2/m", "property": "point defect", "of": {"defect": "Ge vacancy", "site": ["Ge", "4i", 0.2598, 0, 0.7049]}, "method": {"name": "HSE06 supercell at one k-point, with the atoms held where r²SCAN+rVV10 left them after a search in PBEsol, and corrected for its size", "program": "VASP 6.6.1, with our DFT code for the band gap and the permittivities, and pydefect 0.10.1 for the correction"}, "notes": ["Charges from +2 to −4 were calculated, in a supercell of 48 atoms whose images lie 9.8 Å apart. There, at one mean-value k-point, away from Γ, VASP relaxed 23 defect structures with PBEsol, and then, with r²SCAN+rVV10, the best at each charge that the defect held. A relaxation stops, often at its first step in the second functional, once it is predicted to gain under 4 meV more in the first or 8 meV in the second, and that gain is counted. One that runs out of steps may have up to 50 meV left. The size correction (after Kumagai and Oba) uses a static permittivity of 10.0 to 13.4 by axis. Of two sites it is on the one that is lowest at a charge of 0, by 0.84 eV in PBEsol. Its other charges were started only there, and on another site its levels may differ."], "caution": "Some of these results are doubtful; see the notes after them.", "structure": {"cell": {"a": 16.115, "b": 3.741, "c": 9.607, "beta": 104.11}, "sites": [["Ge", "4i", 0.0685, 0, 0.0895], ["Ge", "4i", 0.2598, 0, 0.7049], ["Si", "4i", 0.371, 0, 0.5799], ["As", "4i", 0.0385, 0, 0.3313], ["As", "4i", 0.3406, 0, 0.3256], ["As", "4i", 0.3428, 0, 0.9547]], "relaxed_in": "r²SCAN+rVV10", "starting_structure": "a calculated one, made by putting other elements into a structure from the Materials Project or the Crystallography Open Database and relaxing it with the learned potential PET-OMat"}, "values": {"host_band_gap_eV": 1.1, "stable_charges": [0, -1], "further_charges_may_be_stable": true, "transition_levels": [{"charges": "0/-1", "above_valence_band_eV": null, "below_conduction_band_eV": null}]}, "ground_state": {"method": "r²SCAN+rVV10", "program": "our DFT code", "energy_above_hull_meV_per_atom": 4, "magnetic_order": "none"}, "notes_on_the_results": {"notes": ["VASP then ran HSE06 on three of the defect's structures and on the perfect cell, with the atoms held. Those are the states that were stable in r²SCAN or might become so, and the hybrid hasn't tested any other charge. The valence-band top is the perfect cell's highest level, moved by r²SCAN's step from its k-point to the true top, and the gap of 1.1 eV is HSE06's by our DFT code.", "As the Fermi level rises through the gap, the defect's charge goes from 0 to −1. (0/−1) isn't settled: at a charge of 0, a further hole may well be held like the one before it, but this method can't show by how much. It isn't known whether the defect can turn positive.", "Counting from the valence-band top, the study from r²SCAN+rVV10's energies, in the same gap, has (0/−1) not settled.", "At a charge of −1, with one unpaired electron and 58% of the atoms' spin on two Ge and one As, one Si atom nearby moves 2.3 Å, into the empty site, and then has 4 As at 2.38 to 2.41 Å, and 7 atoms have between them formed 3 As–Si bonds of 2.38 Å and 2 As–As bonds of 2.48 to 2.52 Å.", "These further numbers aren't settled. By HSE06's own states, at 0, −1 and −2, (0/−1) lies 0.45 eV inside the valence band.", "At a charge of −1 it has in effect become Si on Ge's site beside a vacancy of Si. No barrier to that change was calculated, so a plain vacancy may persist, with other levels. Only the nearest neighbours are listed, so longer bonds may be left out.", "The study in r²SCAN has these doubts, which the hybrid hasn't tested. Two or more of the vacancy's holes can bond the anions around it in many ways, and the search began from few of those. In our tests on cations' vacancies a wider one lowered some states by over 1 eV, and changed the stable charges of 25 of 38, mostly by adding a positive one low in the gap. So at the charges that hold that many holes the energy may be too high, and a stable charge or a level may be missing or wrong.", "The remaining notes are on the crystal's structure and ground state.", "At its size, the gap in r²SCAN+rVV10 is typically 20 to 40% too narrow, by our tests, and can be under half the real one."], "on_the_method": {"known_error": "This sort of defect wasn't checked systematically, but donors' levels deeper than 0.1 eV were 0.3 eV from measured ones on average, and anion vacancies' 0.5 eV."}}, "run_times": {"this_property": ["Our DFT code, r²SCAN single point, 2 runs (12 atoms): 9 s (36 k-points) and 20 s (144 k-points) on 4 vCPUs (AMD EPYC).", "Our DFT code, r²SCAN single point with band energies (12 atoms, 96 k-points, bands at 140 k-points): 13 s on 16 vCPUs (AMD EPYC).", "Our DFT code, r²SCAN single point with band energies, 2 runs (12 atoms, 96 k-points): 17 s (bands at 14 k-points) and 18 s (bands at 15 k-points) on 4 vCPUs (AMD EPYC).", "Our DFT code, HSE06 single point with band energies (12 atoms, 60 k-points, bands at 6 k-points): 4.5 min on 16 vCPUs (Intel Xeon).", "Our DFT code, r²SCAN single point with band energies (12 atoms, 81 k-points, bands at 4 k-points): 16 s on 4 vCPUs (Intel Xeon).", "Our DFT code, r²SCAN DFPT Γ-point phonons, permittivity and Born charges with their ground state (12 atoms, 96 k-points, 432-point k-mesh for the density and further k-points of its own for the field's response): 5.2 min on 16 vCPUs (Intel Xeon).", "pydefect, finite-size charge corrections, 26 runs: 2 to 3 s each on 4 vCPUs (AMD EPYC), summing to 62 s.", "Its runs, timed or not, include those on the perfect crystal, and the semilocal search for the defect's structures."]}}